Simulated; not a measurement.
{"formula": "Ca3B2N4", "space_group": "Pnnm", "property": "point defect", "of": {"defect": "O on N's site", "site": ["N", "4g", 0.4392, 0.728, 0]}, "method": {"name": "r²SCAN supercell at one k-point, searched from several starting structures in PBEsol, corrected for its size, and set against HSE06's band edges", "program": "VASP 6.6.1, with our DFT code for the band edges and the permittivity, and pydefect 0.10.1 for the correction"}, "notes": ["The remaining notes are on the crystal's structure and ground state.", "The gap in r²SCAN is typically 20 to 30% too narrow, by our tests."], "caution": "Some of these results are doubtful; see the notes after them.", "values": {"host_band_gap_eV": 3.57, "stable_charges": [1, 0], "further_charges_may_be_stable": true, "transition_levels": [{"charges": "+1/0", "above_valence_band_eV": null, "below_conduction_band_eV": null}], "formation_energy_with_fermi_level_at_valence_band_top_eV": {"+1": -1.19, "0": null, "-1": 5.12}, "formation_energy_with_fermi_level_in_mid_gap_eV": 0.6, "growth_for_these_energies": {"favours_the_defect": "most", "chemical_potentials_from_elements_at_0_K_eV": {"O": -5.75, "N": -2.32}, "in_equilibrium_with": ["solid BN from the Materials Project", "solid CaB₆ from the Materials Project", "solid CaO from the Materials Project"]}, "unpaired_electrons": {"+1": 0, "0": 1}}, "structure": {"cell": {"a": 7.354, "b": 10.429, "c": 10.191}, "sites": [["Ca", "2a", 0, 0, 0], ["Ca", "2b", 0, 0, 0.5], ["Ca", "2c", 0, 0.5, 0], ["Ca", "4g", 0.2471, 0.2416, 0], ["Ca", "8h", 0.0096, 0.7394, 0.2536], ["B", "4g", 0.259, 0.7399, 0], ["B", "8h", 0.238, 0.0043, 0.2553], ["N", "4g", 0.0773, 0.7457, 0], ["N", "4g", 0.4392, 0.728, 0], ["N", "8h", 0.2067, 0.1031, 0.1762], ["N", "8h", 0.2337, 0.4082, 0.1602]], "relaxed_in": "r²SCAN", "starting_structure": "a calculated one from the Alexandria database"}, "ground_state": {"method": "r²SCAN", "program": "our DFT code", "energy_above_hull_meV_per_atom": 0, "magnetic_order": "none"}, "notes_on_the_results": {"notes": ["Charges from +1 to −1 were calculated, in a supercell of 108 atoms whose images lie 12.6 Å apart. There, at one mean-value k-point, away from Γ, VASP relaxed twelve defect structures with PBEsol, and then, with r²SCAN, the best at each charge that the defect held. A relaxation stops, often at its first step in the second functional, once it is predicted to gain under 4 meV more in the first or 8 meV in the second, and that gain is counted. One that runs out of steps may have up to 50 meV left. The size correction (after Kumagai and Oba) uses a static permittivity of 13.5 to 14.4 by axis. Of three sites it is on the one that is lowest at a charge of +1, by 0.09 and 0.13 eV in PBEsol. Its other charges were started only there, and on another site its levels may differ. Of the four sites that N has, only three were calculated.", "Aligned by the mean electrostatic potential, HSE06's valence-band top lies 0.49 eV below r²SCAN's, and its conduction-band bottom 0.17 eV above r²SCAN's, whose gap is 2.90 eV with the supercell's settings. Unless it is said below, a deep level stays put while those edges move, so its depth changes by that edge's shift.", "It isn't known whether the defect can turn negative.", "At a charge of +1, it has 1 B at 1.30 Å, where N had 1 B at 1.33 Å. At a charge of 0 the defect has the localised electron. 28% of its orbital is on one B, with 24% on one N, 17% on one O and 7% on one Ca nearby. The B's bond to N, of 1.30 Å, lengthens by 0.06 Å, and its bond to O, of 1.30 Å, lengthens by 0.08 Å. The angle between those two bonds closes from 176° to 141°.", "At a charge of −1 it or the atoms near it can rearrange, but the best such structure that was found misses being stable by 0.08 eV where it comes nearest: it has 1 B at 1.43 Å, where N had 1 B at 1.33 Å.", "The following capture's numbers are only for information, and aren't settled, since the energy of one of its two charges isn't. At a charge of 0 the defect can capture a hole from the valence-band top, which frees 2.66 eV. The atoms then move, by 2.5 amu^½ Å in mass-weighted distance, and give 1.76 eV to phonons, so the emission peaks at 0.90 eV. Of that relaxation, 0.30 eV is the correction for the cell's size, mostly for the ions' polarisation beyond it. The motion and its forces are only those within the cell. By the forces that set off that motion, the phonons' mean energy is 79 meV, and so the Huang–Rhys factor is 22. That makes the band 0.88 eV wide at half its height in the cold, and 0.92 eV at 300 K. The two states' parabolas cross 0.12 eV up, which is the classical barrier to capture without light. Any error in HSE06's gap passes into these energies.", "At a charge of 0 the electron is loosely trapped. In our tests such ones came out up to 1.1 eV deeper than in HSE06, so that charge's energy and levels aren't settled.", "These numbers aren't settled, and are only for information. With the Fermi level at the valence-band top, the formation energy came out at 1.47 eV at a charge of 0. A localised carrier's energy is from an orbital of the distorted cell without it, and moves with its band edge from r²SCAN to HSE06. Counted from the valence-band top, the runs put the level (+1/0) at 2.66 eV.", "N₂ and O₂ are taken as no richer than at 1000 K and 1 bar, and all else is at 0 K. With the Fermi level less than 1.19 eV above the valence-band top its energy is below zero, so it would form until it had pushed the Fermi level back.", "Only the nearest neighbours are listed, so longer bonds may be left out. HSE06 often makes so wide a gap too narrow, by a few tenths of an eV or, in the widest, by over 2 eV, so levels may lie further from one edge or both than is given, and one just inside the true gap may be missed. The edges' error also passes into the formation energies of charged states, and of those with a shallow or localised carrier.", "Another form of this crystal is 3 meV per atom lower, so this one may be unstable to a distortion that this supercell can't hold."], "on_the_method": {"known_error": "Twenty donors' levels were 0.15 eV from measured ones on average, but the seven deeper than 0.1 eV were 0.4 off and the worst 1.4; formation energies were 0.5 eV off for Schottky and Frenkel pairs, nearly all in halides, and a like calculation of neutral oxygen vacancies was 0.8 eV off."}}, "run_times": {"this_property": ["Our DFT code, r²SCAN single point (54 atoms, 3×3×3 k-mesh): 15 s on 16 vCPUs (AMD EPYC).", "Our DFT code, HSE06 single point (54 atoms, 3×3×3 k-mesh): 4.8 min on 32 vCPUs (AMD EPYC).", "Our DFT code, r²SCAN single point with band energies (54 atoms, 36 k-points, bands at 4 k-points): 28 s on 16 vCPUs (AMD EPYC).", "Our DFT code, r²SCAN DFPT Γ-point phonons, permittivity and Born charges with their ground state (54 atoms, 24 k-points, further k-points of its own for the field's response): 4.8 min on 16 vCPUs (AMD EPYC).", "pydefect, finite-size charge corrections, 17 runs: 2 to 5 s each on 4 vCPUs (AMD EPYC), summing to 45 s.", "Its runs, timed or not, include those on the perfect crystal, and any on an element, but not those behind its hull of competing phases."]}}